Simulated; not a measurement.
{"conductor": "Ir (fcc)", "boundary": "Σ5 (310)[001] symmetric tilt boundary", "disorientation_deg": 36.9, "guest": "H", "series": ["The resistance that guests add to the Σ5 (310)[001] symmetric tilt boundary of Ir (fcc)", "The resistance that H adds to conductors' grain boundaries"], "method": "Landauer transmission at zero bias between two semi-infinite perfect crystals, from plane-wave PAW DFT in our DFT code, in r²SCAN, PBEsol, LAK (the meta-GGA of Lebeda, Aschebrock and Kümmel) and PBEsol+SOC (with spin–orbit coupling), all on one structure. The junction's potential comes from a slab of 83 atoms, with about 15 Å or more of each crystal, k-points that span 38 Å or more, a Gaussian smearing of 0.1 eV and no search for lower electronic states. Each crystal's potential comes from a bulk run of its own. The plane waves fade out smoothly around 570 eV in r²SCAN, 480 eV in PBEsol, 570 eV in LAK and 480 eV in PBEsol+SOC. The conductance per area, G, is averaged over the electrons' energies at 300 K, with the atoms at rest, and is summed over 762 inequivalent k-points in r²SCAN, which the program refined. With G₁ and G₂ the perfect crystals' ballistic conductances, the specific resistance is 1/G − (1/G₁ + 1/G₂)/2, a formula that takes the arriving electrons' directions to be randomised. 1 fΩ m² is 10⁻¹⁵ Ω m². Those sizes and methods are of the cell with 4.28 guests per nm². The clean boundary has the same cutoffs, in its own repeat.", "structure_found_by": "The clean boundary is flat, ordered and at 0 K. 1,660 trials on interatomic potentials, ranked by the learned potential PET-MAD, proposed its forms. r²SCAN relaxed the best in a periodic bicrystal, whose boundaries are about 14 Å apart, and this is the lowest that ended soundly, or the simplest that ties with it. It was then set between two perfect crystals at r²SCAN's lattice, which were held at the offset of that bicrystal's grains, and r²SCAN relaxed the 20 Å between them again, in a slab with about 7 Å or more of each. At 1.07 guests per nm², a learned potential proposed the guest's sites, r²SCAN relaxed 13 of them, and the lowest sound one was taken. Each denser cell starts from that site in a smaller repeat, with no new search, so it needn't be the lowest form at its coverage, and whether it would form wasn't calculated. Every cell was relaxed as a bicrystal with guests at one of its two boundaries, whose grains could part and slide, and then between perfect crystals as the clean one was. The guests are an ordered array, and not a random one. The dilute guest had no moment over 0.1 μB, so no cell has spin.", "tests": "On 15 ordered grain boundaries in 11 conductors, 25 Å of each crystal in the slab changed the resistance by at most 0.5%. Relaxing a region about 10 Å thicker around each of those boundaries changed its resistance by at most 2%. As a second code, SIESTA with TBtrans repeated 200 of our smaller ordered boundaries in PBEsol, on the same structures and by the same formula. Of those, 95 had a guest, and 183 were drawn at random. It gave no result on 2 more. Our DFT code's whole resistance differed from SIESTA's by a median 1.3%, and by at most 20%. In seven null tests, in which the guest was the host's own atom in a shaken supercell, the resistance came within 1.5% of the clean boundary's, and our margin for a real change is twice that. Without the refined run, what the guests add in the main method moved by a median 0.2% of the clean boundary's resistance, and by at most 3%, in 51 cells of 19 cases. A null test at copper's coherent twin was then 3.6% off, so without that run the margin is 7% at a boundary that reflects under a tenth.", "lab_check": "We found no usable measurement of what a known amount of an impurity adds to a boundary's resistance. On elemental metals' clean boundaries this method missed its lab check, as in earlier studies, since real polycrystals resisted up to several times as much.", "the_dilute_site": {"about": "In r²SCAN, PBEsol and RPBE, on r²SCAN's structures, scaled to each method's lattice, at a fixed length and at 0 K. A negative energy favours the boundary over the guest's lowest site in the bulk. In 20 tests, twice the area moved such an energy by about 0.04 eV on average (3 to 6% of the mean size), and by 0.2 eV at most. The lab check above isn't of these energies.", "sort": "an added atom", "distance_from_the_boundary's_plane_A": 0.42, "segregation_energy_eV": {"r²SCAN": -0.82, "PBEsol": -0.76, "RPBE": -0.73}}, "by_coverage": [{"guests_per_nm2": 1.07, "guests'_spacing_along_their_rows_and_between_those_A": [9.8, 9.5], "doubts": ["Some of these results are doubtful; see the notes after them."], "results": {"r²SCAN": {"specific_resistance_fOhm_m2": 0.795, "conductance_per_fOhm_m2": 0.7787, "perfect_crystal's_ballistic_conductance_per_fOhm_m2": 2.05, "percent_of_channels_reflected": 61.9, "program's_estimate_of_the_k_sum's_error_in_the_conductance_percent": 0.9}, "PBEsol": {"specific_resistance_fOhm_m2": 0.79, "conductance_per_fOhm_m2": 0.7835, "perfect_crystal's_ballistic_conductance_per_fOhm_m2": 2.06, "percent_of_channels_reflected": 61.9, "program's_estimate_of_the_k_sum's_error_in_the_conductance_percent": 0.9}, "LAK": {"specific_resistance_fOhm_m2": 0.827, "conductance_per_fOhm_m2": 0.7551, "perfect_crystal's_ballistic_conductance_per_fOhm_m2": 2.01, "percent_of_channels_reflected": 62.5, "program's_estimate_of_the_k_sum's_error_in_the_conductance_percent": 0.9}, "PBEsol+SOC": {"specific_resistance_fOhm_m2": 0.825, "conductance_per_fOhm_m2": 0.7478, "perfect_crystal's_ballistic_conductance_per_fOhm_m2": 1.95, "percent_of_channels_reflected": 61.7, "program's_estimate_of_the_k_sum's_error_in_the_conductance_percent": 0.8}}, "clean_boundary's_specific_resistance_fOhm_m2": {"r²SCAN": 0.789, "PBEsol": 0.784, "LAK": 0.82, "PBEsol+SOC": 0.826}, "added_resistance_fOhm_m2": {"r²SCAN": 0.006, "PBEsol": 0.006, "LAK": 0.008, "PBEsol+SOC": -0.001}, "added_as_percent_of_the_clean": {"r²SCAN": 1, "PBEsol": 1, "LAK": 1, "PBEsol+SOC": 0}, "agreement": "The change is within our margin of 3% in every method.", "in_r²SCAN": {"guest's_neighbours_within_1.25_times_its_shortest_bonds_A": {"Ir": [1.73, 1.98, 2.0, 2.01]}, "widening_over_the_clean_boundary_A": 0.03, "grains'_slide_from_the_start_A": 0.04, "largest_change_in_a_distance_under_3.5_A_from_the_start_A": 0.04, "guest's_Bader_charge_e": -0.06}, "notes_on_the_results": {"doubts": ["In r²SCAN and PBEsol and LAK and PBEsol+SOC this cell or the clean one lacks the second, refined self-consistent run, so their difference is less sure.", "In the transmission's longer slab r²SCAN leaves a force of 0.10 eV/Å on a relaxed atom."]}}, {"guests_per_nm2": 4.28, "guests'_spacing_along_their_rows_and_between_those_A": [3.8, 6.1], "doubts": ["Some of these results are doubtful; see the notes after them."], "results": {"r²SCAN": {"specific_resistance_fOhm_m2": 0.806, "conductance_per_fOhm_m2": 0.7716, "perfect_crystal's_ballistic_conductance_per_fOhm_m2": 2.04, "percent_of_channels_reflected": 62.2, "program's_estimate_of_the_k_sum's_error_in_the_conductance_percent": 0.9}, "PBEsol": {"specific_resistance_fOhm_m2": 0.791, "conductance_per_fOhm_m2": 0.7829, "perfect_crystal's_ballistic_conductance_per_fOhm_m2": 2.06, "percent_of_channels_reflected": 61.9, "program's_estimate_of_the_k_sum's_error_in_the_conductance_percent": 0.9}, "LAK": {"specific_resistance_fOhm_m2": 0.846, "conductance_per_fOhm_m2": 0.745, "perfect_crystal's_ballistic_conductance_per_fOhm_m2": 2.01, "percent_of_channels_reflected": 63.0, "program's_estimate_of_the_k_sum's_error_in_the_conductance_percent": 0.9}, "PBEsol+SOC": {"specific_resistance_fOhm_m2": 0.82, "conductance_per_fOhm_m2": 0.7504, "perfect_crystal's_ballistic_conductance_per_fOhm_m2": 1.95, "percent_of_channels_reflected": 61.5, "program's_estimate_of_the_k_sum's_error_in_the_conductance_percent": 0.9}}, "clean_boundary's_specific_resistance_fOhm_m2": {"r²SCAN": 0.789, "PBEsol": 0.784, "LAK": 0.82, "PBEsol+SOC": 0.826}, "added_resistance_fOhm_m2": {"r²SCAN": 0.017, "PBEsol": 0.007, "LAK": 0.026, "PBEsol+SOC": -0.006}, "added_as_percent_of_the_clean": {"r²SCAN": 2, "PBEsol": 1, "LAK": 3, "PBEsol+SOC": -1}, "agreement": "The change is within our margin of 3% in some of the methods.", "in_r²SCAN": {"guest's_neighbours_within_1.25_times_its_shortest_bonds_A": {"Ir": [1.73, 1.92, 2.06, 2.07]}, "widening_over_the_clean_boundary_A": 0.1, "grains'_slide_from_the_start_A": 0.18, "largest_change_in_a_distance_under_3.5_A_from_the_start_A": 0.16, "guest's_Bader_charge_e": -0.06}, "notes_on_the_results": {"doubts": ["In r²SCAN and PBEsol and LAK and PBEsol+SOC this cell or the clean one lacks the second, refined self-consistent run, so their difference is less sure.", "In the transmission's longer slab r²SCAN leaves a force of 0.10 eV/Å on a relaxed atom."]}}], "the_boundary": {"about": "In r²SCAN, for the clean boundary in the periodic bicrystal. A bond joins atoms within 3.28 Å. An atom is disturbed if its neighbours lie, as a root mean square, over a tenth of the shortest bond from their places in either grain.", "lattice_constants_A": [3.845, 3.845, 3.845], "energy_J_m2": 1.66, "excess_volume_A3_per_A2": 0.41, "repeat's_area_A2": 23.4, "the_boundary's_plane_is": "a glide plane", "disturbed_atoms_per_nm2": 34.2, "net_bonds_missing_per_nm2": 25.7, "shortest_distances_A": {"bicrystal": {"Ir–Ir": 2.5}, "bulk": {"Ir–Ir": 2.72}}}, "structure_at_4.28_guests_per_nm2": {"guest's_place_among_the_atoms_between_counted_from_0": 16, "repeat_in_the_plane_A": [[3.845, 0.0, 0.0], [0.0, 6.0794, 0.0]], "lower_crystal": {"fills_the_heights_below_A": 3.849, "vectors_A": [[-3.845, 0.0, 0.0], [0.0, -6.0794, 0.0], [1.9225, -1.8238, 0.6079]], "atoms_A": [["Ir", 2.882, 2.435, 6.585]]}, "atoms_between_A": [["Ir", 2.882, 3.648, 4.16], ["Ir", 0.959, 1.828, 4.754], ["Ir", 2.882, 0.001, 5.371], ["Ir", 0.959, 4.257, 5.974], ["Ir", 2.882, 2.427, 6.594], ["Ir", 0.959, 0.614, 7.183], ["Ir", 2.882, 4.858, 7.801], ["Ir", 0.959, 3.044, 8.426], ["Ir", 2.881, 1.217, 9.008], ["Ir", 0.96, 5.48, 9.607], ["Ir", 2.882, 3.664, 10.246], ["Ir", 0.958, 1.822, 10.858], ["Ir", 2.878, 0.019, 11.422], ["Ir", 0.962, 4.232, 11.996], ["Ir", 2.879, 2.471, 12.672], ["Ir", 0.959, 0.503, 13.235], ["H", 2.959, 0.033, 13.479], ["Ir", 0.956, 3.376, 14.42], ["Ir", 2.875, 5.289, 15.002], ["Ir", 0.96, 1.052, 15.699], ["Ir", 2.88, 2.866, 16.192], ["Ir", 0.957, 4.675, 16.77], ["Ir", 2.88, 0.452, 17.423], ["Ir", 0.957, 2.261, 18.061], ["Ir", 2.879, 4.078, 18.636], ["Ir", 0.957, 5.9, 19.229], ["Ir", 2.879, 1.643, 19.855], ["Ir", 0.957, 3.476, 20.477], ["Ir", 2.88, 5.284, 21.059], ["Ir", 0.957, 1.038, 21.678], ["Ir", 2.88, 2.863, 22.285], ["Ir", 0.957, 4.691, 22.903], ["Ir", 2.879, 0.43, 23.494]], "upper_crystal": {"fills_the_heights_above_A": 23.806, "vectors_A": [[3.845, 0.0, 0.0], [0.0, 6.0794, 0.0], [-1.9225, 1.8238, 0.6079]], "atoms_A": [["Ir", 2.88, 5.296, 21.07]]}}, "run_times": ["r²SCAN relaxation between two leads, in our DFT code (56 atoms): 14 s on one H200.", "r²SCAN relaxation of a bicrystal and its third vector, in our DFT code, 2 runs (176 to 177 atoms): 140 to 1,482 s each on 32 vCPUs (AMD EPYC 9755, Intel Xeon).", "r²SCAN relaxation between two leads, in our DFT code (225 atoms): 52 s on one H100.", "r²SCAN transmission in our DFT code (329 atoms): 634 s on one H100.", "PBEsol transmission in our DFT code (329 atoms): 599 s on one H100.", "LAK transmission in our DFT code (329 atoms): 761 s on one H100.", "transmission in our DFT code, with no result as it ran out of memory: 434 s on one H100.", "PBEsol+SOC transmission in our DFT code, in which at least one calculation stopped for want of memory: 1,193 s on 32 vCPUs (Intel Xeon).", "PBEsol+SOC transmission in our DFT code, 3 runs (82 to 329 atoms): 131 to 8,723 s each on one H100.", "r²SCAN transmission in our DFT code, 2 runs (82 to 83 atoms): 663 to 1,461 s each on 32 vCPUs (AMD EPYC 9755).", "PBEsol transmission in our DFT code, 2 runs (82 to 83 atoms): 628 to 1,353 s each on 32 vCPUs (AMD EPYC 9755).", "LAK transmission in our DFT code, 2 runs (82 to 83 atoms): 1,843 to 2,037 s each on 32 vCPUs (AMD EPYC 9755, Intel Xeon).", "r²SCAN relaxation of a bicrystal and its third vector, in our DFT code, 2 runs (44 to 45 atoms): 36 to 348 s each on 16 vCPUs (Intel Xeon).", "r²SCAN relaxation between two leads, in our DFT code (57 atoms): 293 s on 32 vCPUs (AMD EPYC 9755)."]}